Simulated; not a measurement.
{"formula": "YAcUO6", "space_group": "P-31c", "property": "effective masses", "method": {"name": "r²SCAN without spin–orbit coupling or phonons, as the bare bands' conductivity masses, averaged over each edge's carriers at 300 K", "program": "The DFT code and BoltzTraP2 26.3.1"}, "notes": ["A carrier's mass is the harmonic mean over directions.", "The distance to the next band is the least at one k-point, among the states within 0.1 eV of the edge.", "Values are capped at 50 mₑ. A heavier mass is only rough, and the interpolation's noise can make it far too light.", "In reality an actinide's 5f bands are much changed by spin–orbit coupling and by correlation, which are left out, so the figures for any edge that is made of them are only a rough guide.", "The remaining notes are on the crystal's structure and ground state.", "Where empty 5f levels set the gap, that in r²SCAN can be far narrower than a hybrid functional's, and we haven't tested it against measurement.", "With spin–orbit coupling a gap in r²SCAN is usually too narrow, so it needn't be nearer the real one than the gap without."], "caution": "Some of these results are doubtful; see the notes after them.", "structure": {"cell": {"a": 5.845, "c": 10.191}, "sites": [["Y", "2c", "1/3", "2/3", 0.25], ["Ac", "2b", 0, 0, 0], ["U", "2d", "2/3", "1/3", 0.25], ["O", "12i", 0.0221, 0.3725, 0.6416]], "relaxed_in": "r²SCAN", "starting_structure": "a calculated one from the Alexandria database"}, "values": {"electron_mass_mₑ": "over 50", "electron_masses_by_direction_mₑ": {"in the ab plane": "over 50", "along c": "over 50"}, "electron_density_of_states_mass_mₑ": 50, "effective_density_of_conduction_states_at_300_K_per_cm3": 8.8e+21, "conduction_bottom_at": "Γ", "distance_to_the_next_conduction_band_eV": 0.0, "hole_mass_mₑ": 3.7, "hole_masses_by_direction_mₑ": {"in the ab plane": 9.4, "along c": 1.7}, "hole_density_of_states_mass_mₑ": 4.6, "effective_density_of_valence_states_at_300_K_per_cm3": 2.4e+20, "valence_top_at": "Γ", "distance_to_the_next_valence_band_eV": 0.15}, "ground_state": {"method": "r²SCAN", "program": "dft", "energy_above_hull_meV_per_atom": 61, "magnetic_order": "none"}, "notes_on_the_results": {"notes": ["Electrons, whose edge lies at Γ: 930 mₑ in the ab plane and 490 along c, with a harmonic mean of 720. Their density-of-states mass, with all bands and valleys, is 49.6 mₑ. At the edge's own wavevector, the next band lies 0.03 eV higher. Among the states within 0.1 eV of the edge, that vertical distance falls to zero.", "With spin–orbit coupling the valence top is at M, so the holes' masses may differ from these."], "on_the_method": {"known_error": "We have no test on bands as narrow as its electrons' and holes', whose masses depend strongly on the functional, and whose real carriers often hop as small polarons."}}, "run_times": {"this_property": ["r²SCAN single point with band energies (18 atoms, 48 k-points, bands at 28 k-points): 34 s on 4 vCPUs (Intel Xeon).", "r²SCAN single point with band energies, 4 runs (18 atoms, 48 k-points): from 19 s (bands at 166 k-points) to 43 s (bands at 320 k-points) on 16 vCPUs (Intel Xeon), summing to 2.2 min.", "BoltzTraP2, band interpolation and Boltzmann transport (18 atoms, 8 bands, 329 irreducible k-points): 4 s on 4 vCPUs (AMD EPYC).", "Together these used 37 vCPU-minutes."]}}